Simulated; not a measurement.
{"formula": "LiMnTiF6", "space_group": "P321", "property": "effective masses", "method": {"name": "r²SCAN+U without spin–orbit coupling or phonons, as the bare bands' conductivity masses, averaged over each edge's carriers at 300 K", "program": "The DFT code and BoltzTraP2 26.3.1"}, "notes": ["A carrier's mass is the harmonic mean over directions.", "The distance to the next band is the least at one k-point, among the states within 0.1 eV of the edge.", "A density-of-states mass is that of one band with both spins which would hold as many carriers.", "The moments are held in their order, which a real crystal may have lost at 300 K. Another order, even of nearly the same energy, can halve or double a heavy mass.", "Values are capped at 50 mₑ. A heavier mass is only rough, and the interpolation's noise can make it far too light.", "These masses can depend strongly on the U, and with the same U two codes differed by a quarter in one of our tests. Real carriers in such a crystal may hop as small polarons, which are left out.", "Coordinates of k are in the reciprocal axes of the conventional cell.", "The remaining notes are on the crystal's structure and ground state.", "In our tests on five chlorides and bromides, the gap in r²SCAN with a U was up to 1.5 eV too narrow. We have tested no fluoride, whose gap may be several eV too narrow.", "r²SCAN+U can choose the wrong magnetic order, or give one to a crystal that really has none."], "caution": "Some of these results are doubtful; see the notes after them.", "values": {"electron_mass_mₑ": "over 50", "electron_masses_by_direction_mₑ": {"in the ab plane": "over 50", "along c": "over 50"}, "electron_density_of_states_mass_mₑ": 20, "effective_density_of_conduction_states_at_300_K_per_cm3": 2.3e+21, "conduction_bottom_at": "A", "distance_to_the_next_conduction_band_of_its_spin_eV": 0.0, "distance_to_the_conduction_bottom_of_the_other_spin_eV": 0.66, "hole_mass_mₑ": "over 50", "hole_masses_by_direction_mₑ": {"in the ab plane": "over 50", "along c": "over 50"}, "hole_density_of_states_mass_mₑ": 26, "effective_density_of_valence_states_at_300_K_per_cm3": 3.2e+21, "valence_top_at": "near k = (0, 0.01, 0.22)", "distance_to_the_next_valence_band_of_its_spin_eV": 0.0, "distance_to_the_valence_top_of_the_other_spin_eV": 1.48}, "structure": {"cell": {"a": 8.721, "c": 4.733}, "sites": [["Li", "1a", 0, 0, 0], ["Li", "2d", "1/3", "2/3", 0.4964], ["Mn", "3e", 0.641, 0, 0], ["Ti", "3f", 0.3099, 0, 0.5], ["F", "6g", 0.1114, 0.5298, 0.7314], ["F", "6g", 0.1114, 0.2223, 0.7654], ["F", "6g", 0.2256, 0.4404, 0.2782]], "relaxed_in": "r²SCAN+U (U = 1.7 eV on Mn and 1.4 eV on Ti)", "starting_structure": "a calculated one from the Materials Project"}, "ground_state": {"method": "r²SCAN+U", "program": "dft", "energy_above_hull_meV_per_atom": 0, "magnetic_order": "ferrimagnetic", "kind_of_order_is_decided_in_this_method": false}, "notes_on_the_results": {"notes": ["Electrons, whose edge lies at A: 150 mₑ in the ab plane and 93 along c, with a harmonic mean of 120. Their density-of-states mass, that of one band with both spins which would hold as many carriers as all their valleys do, is 20.3 mₑ. At the edge's own wavevector, the next band of its spin lies 0.06 eV higher. Among the states within 0.1 eV of the edge, that vertical distance falls to zero. The other spin's edge lies about 0.66 eV higher.", "Holes, whose edge lies at a point near k = (0, 0.01, 0.22): 170 mₑ in the ab plane and 80 along c, with a harmonic mean of 120. Their density-of-states mass, that of one band with both spins which would hold as many carriers as all their valleys do, is 25.5 mₑ. At the edge's own wavevector, the next band of its spin lies 0.04 eV lower. Among the states within 0.1 eV of the edge, that vertical distance falls to zero. The other spin's edge lies about 1.48 eV lower.", "HSE06 puts the valence top at K, so the holes' masses may differ from these.", "A check of the slopes at some points suggests that the interpolation makes the holes about 11% too heavy.", "The remaining notes are on the crystal's structure and ground state.", "The magnetic order is undecided, since the lowest states are too close to rank with confidence."], "on_the_method": {"known_error": "We have no test on magnets or on bands as narrow as its electrons' and holes', whose masses depend strongly on the functional and the U, and whose real carriers often hop as small polarons."}}, "run_times": {"this_property": ["r²SCAN+U single point with band energies, 5 runs (27 atoms, 180 k-points, spin-polarised): from 33 s (bands at 1 k-point) to 2.3 min (bands at 320 k-points) on 16 vCPUs (AMD EPYC), summing to 6.4 min.", "BoltzTraP2, band interpolation and Boltzmann transport (27 atoms, 9 bands, 31 irreducible k-points): 6 s on 4 vCPUs (AMD EPYC).", "Together these used 1.7 vCPU-hours."]}}